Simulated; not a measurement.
{"molecule": "Mo(allyl)", "what": "How (allyl)molybdenum ionises, takes up an electron and breaks into ions, in the gas", "formula": "C3H5Mo", "ligands": {"allyl": "allyl"}, "about": "Each species is calculated as one molecule in vacuum, in its lowest form found. Molecules are chosen to fill series, and some have never been made.", "series": ["The ions of M(allyl), in the gas", "The ions of MoX, in the gas", "The ions of Mo(allyl)ₙ, in the gas", "The ions of Mo(allyl)(CO)ₙ, in the gas", "Ions by the loss of allyl from M(allyl), in the gas", "Ions by the loss of X from MoX, in the gas", "Ions by the loss of allyl from Mo(allyl)ₙ, in the gas", "Ions by the loss of allyl from Mo(allyl)(CO)ₙ, in the gas"], "method": {"program": "PySCF 2.15.1, with density fitting. Our own code converges most of its orbitals, by direct minimisation, moves the atoms, and does some of its sums in a faster order.", "structures": "Relaxed in ωB97X-D3(BJ) and def2-TZVP (def2-SVP on C and H past 12 atoms), with core potentials beyond Kr, and with diffuse s and p functions for an anion. Differences of its forces gave the harmonic vibrations. Hirshfeld's charges and spins rest on spherical, spin-restricted Hartree–Fock atoms in their ground configurations, with fractional fillings.", "search": "A neutral's shapes, conformers and spins were searched with the learned potential OrbMol-v2, and then with DFT. Each ion was relaxed in its likely spins, first in def2-SVP, from the neutral's structure, from forms that the potential proposed and, with up to 8 atoms, from stretched and bent ones. It's the lowest form that any start reached, even if its bonds changed. Other isomers weren't searched for, and may lie lower.", "energies": "Differences of single points on those structures, with all electrons and scalar relativity (X2C), in x2c-TZVPPall with diffuse s, p and d functions (on H, x2c-TZVPall with a diffuse s). Each electronic state is the lowest found in ωB97X-D3(BJ), and the other methods start from it. Open shells are unrestricted, and so is a singlet where that was found to lower it. The main method is ωB97M-V, whose VV10 term is added after convergence, and B2GP-PLYP is a double hybrid. Each species has the spin that is lowest in ωB97M-V, unless all three other functionals put another lower. PBE0, and r²SCAN more so, tend to spread a hole or an extra electron too widely, which makes such ions too stable. An anion counts only if it holds its electron, in ωB97M-V and at its own structure, since the energy of one that doesn't depends on the basis.", "CCSD(T)": "On BHandHLYP's determinant of the same state, in x2c-QZVPPall with diffuse s to f functions (on H, x2c-TZVPPall with diffuse s and p). The empty orbitals are cut to the natural ones with fillings over about 10⁻⁴, and MP2 adds the rest. The valence is correlated, with the outer core of groups 1 to 12 and the filled d shell of groups 13 and 14. It isn't extrapolated to a complete basis.", "shared_terms": "Every method's value includes the same spin–orbit shift, from two-component X2C with Boettger's screening, in a split-valence basis, with 30% exact and 70% non-collinear Slater exchange, whose spin part is scaled where a transition metal's spin would otherwise change. In tests that scaling itself lowered a state by up to 0.14 eV (2% of an ionisation energy), and which states had it isn't recorded. The shift can also miss much of a degenerate level's lowering, which matters most in small radicals of heavy metals. Adiabatic values and thresholds are for 0 K, with the same unscaled zero-point energies. Vertical ones have none. An affinity is positive where the anion lies below the neutral.", "neutrals_whose_search_was_refined_in_PBE0-D3(BJ)_in_dft": ["allyl"]}, "checks_against_measurements": ["On 24 measured vertical ionisation energies of transition metals' compounds (d⁰ and d¹⁰ halides and oxides, metallocenes and two carbonyls), ωB97M-V is off by a mean of 0.22 eV (2.3%), which passes the limit of 5% that was set beforehand, as do its trends. It had no case like this one, so this counts as unchecked.", "On 23 measured adiabatic ionisation energies of transition metals' compounds (small oxides, carbonyls, Cp compounds and three monofluorides), ωB97M-V is off by a mean of 0.22 eV (2.9%), which passes the limit of 5% that was set beforehand, as do its trends. It had no case like this one, so this counts as unchecked.", "On 36 measured adiabatic electron affinities of transition metals' compounds (mostly oxides and carbonyls, with only two halides), ωB97M-V is off by a mean of 0.20 eV (9.8%), which passes the limit of 12% that was set beforehand, as do its trends. It had no case like this one, so this counts as unchecked.", "On 14 measured vertical detachment energies (two thirds of them of metal halides' closed-shell anions), ωB97M-V is off by a mean of 0.13 eV (2.7%), but that is too few to judge. It gave no value for 1 more. Its mean signed error is -2.0%, and its largest is 0.22 eV. Its differences between related molecules are 17% off, and 5 of the 5 that are clearly not zero have the right sign. The other methods' mean errors are PBE0-D3(BJ) 11.1% on 14, r²SCAN-D4 15.0% on 14, B2GP-PLYP-D3(BJ) 5.4% on 14, CCSD(T) 1.2% on 14.", "On 16 measured thresholds of dissociative ionisation (of halomethanes, three hydrides and three carbonyls), ωB97M-V is off by a mean of 0.25 eV (2.1%), which passes the limit of 3% that was set beforehand, as do its trends. It had no case like this one, so this counts as unchecked.", "Vertical affinities and the other thresholds have no check of their own."], "check_of_the_search": "120 of these molecules, of up to 25 atoms, were drawn at random and calculated again from other starts, with twice the search. Of 63 main-group ones, 59 kept their ionisation energies and adiabatic affinity within 0.05 eV (about 0.5% of an ionisation energy), and in 1 a value changed by over 0.2 eV or only one search found the ion. Of 57 with a transition metal, 54 kept their ionisation energies and adiabatic affinity within 0.05 eV (about 0.5% of an ionisation energy), and in none a value changed by over 0.2 eV or only one search found the ion.", "check_in_a_second_code": "Psi4 1.11 repeated ωB97M-V's single points for 56 small molecules drawn at random, from its own first guess and with no search for the electronic state. Of 99 adiabatic ionisation energies and affinities, 88 agree within 0.02 eV (about 0.2% of an ionisation energy, or 1% of an affinity), and 9 differ by over 0.1 eV. In 8 of those Psi4's total energies are the higher, as they would be if it stopped in a higher state. The median difference is 0.3 meV. ", "doubts": ["Some of these results are doubtful; see the notes after them."], "ionisation": {"vertical_ionisation_energy": {"eV": {"ωB97M-V": 6.49, "PBE0-D3(BJ)": 6.53, "r²SCAN-D4": 6.59, "B2GP-PLYP-D3(BJ)": 6.62, "CCSD(T)": 6.6}, "agreement": "They agree on its sign, and span 0.13 eV (2% of ωB97M-V's).", "of_which_eV": {"spin–orbit": 0.0}}, "adiabatic_ionisation_energy": {"eV": {"ωB97M-V": 5.93, "PBE0-D3(BJ)": 6.02, "r²SCAN-D4": 6.09, "B2GP-PLYP-D3(BJ)": 6.08, "CCSD(T)": 6.07}, "agreement": "They agree on its sign, and span 0.16 eV (3% of ωB97M-V's).", "of_which_eV": {"zero-point": 0.04, "spin–orbit": 0.0}}, "the_ion's_relaxation_from_the_neutral's_structure_in_ωB97M-V_eV": -0.6, "the_orbital_that_is_emptied_in_ωB97M-V": {"percent_on": {"Mo 4d": 60, "C 2p": 29, "Mo 5s": 5, "H 1s": 5}, "rms_radius_Å": 1.6, "without_that_electron_it_is_a": "quintet"}}, "attachment": {"vertical_electron_affinity": {"eV": {"ωB97M-V": 0.49, "PBE0-D3(BJ)": 0.59, "r²SCAN-D4": 0.59, "B2GP-PLYP-D3(BJ)": 0.5, "CCSD(T)": 0.63}, "agreement": "They agree on its sign, and span 0.14 eV (29% of ωB97M-V's).", "of_which_eV": {"spin–orbit": 0.0}}, "adiabatic_electron_affinity": {"eV": {"ωB97M-V": 0.56, "PBE0-D3(BJ)": 0.66, "r²SCAN-D4": 0.67, "B2GP-PLYP-D3(BJ)": 0.56, "CCSD(T)": 0.71}, "agreement": "They agree on its sign, and span 0.15 eV (27% of ωB97M-V's).", "of_which_eV": {"zero-point": 0.04, "spin–orbit": 0.0}}, "anion's_vertical_detachment_energy": {"eV": {"ωB97M-V": 0.54, "PBE0-D3(BJ)": 0.64, "r²SCAN-D4": 0.64, "B2GP-PLYP-D3(BJ)": 0.54, "CCSD(T)": 0.68}, "agreement": "They agree on its sign, and span 0.14 eV (26% of ωB97M-V's).", "of_which_eV": {"spin–orbit": 0.0}}, "the_ion's_relaxation_from_the_neutral's_structure_in_ωB97M-V_eV": -0.03, "the_extra_electron's_orbital_in_the_relaxed_anion_in_ωB97M-V": {"percent_on": {"Mo 5s": 56, "Mo 4d": 14, "C 2p": 5, "beyond the free atoms' filled and partly filled shells": 21}, "rms_radius_Å": 2.7, "without_that_electron_it_is_a": "quartet"}}, "breaking": {"a_threshold_is": "The least energy that an electron has to bring, for two parts at rest in their lowest forms. An ion can appear later than that, since no barrier or rate of breaking is calculated, and attachment happens only at the molecule's resonances, which aren't calculated either. A negative threshold means that the step gives out energy. To break a bond into neutrals or an ion pair, an electron usually has to excite the molecule first, which can take several eV more than the energy given. Only the breaks that are listed were calculated, and another, such as one within a ligand or the loss of H2 or HX, may need less.", "breaks": [{"parts": [{"species": "Mo", "name": "molybdenum atom", "spins": {"Mo": "septet", "Mo⁺": "sextet", "Mo⁻": "sextet"}, "in_ωB97M-V_eV": {"adiabatic ionisation energy": 6.91, "adiabatic electron affinity": 0.62}}, {"species": "allyl", "name": "allyl radical", "spins": {"allyl": "doublet", "allyl⁺": "singlet", "allyl⁻": "singlet"}, "in_ωB97M-V_eV": {"adiabatic ionisation energy": 8.01, "adiabatic electron affinity": 0.49}}], "thresholds": [{"bond dissociation energy at 0 K": "Mo(allyl) → Mo + allyl", "eV": {"ωB97M-V": 1.77, "PBE0-D3(BJ)": 1.72, "r²SCAN-D4": 1.58, "B2GP-PLYP-D3(BJ)": 2.01, "CCSD(T)": 1.82}, "agreement": "They agree on its sign, and span 0.43 eV (24% of ωB97M-V's).", "of_which_eV": {"zero-point": -0.07, "spin–orbit": 0.0}}, {"dissociative ionisation": "e⁻ + Mo(allyl) → Mo⁺ + allyl + 2 e⁻", "eV": {"ωB97M-V": 8.68, "PBE0-D3(BJ)": 8.91, "r²SCAN-D4": 9.05, "B2GP-PLYP-D3(BJ)": 8.98, "CCSD(T)": 8.91}, "agreement": "They agree on its sign, and span 0.37 eV (4% of ωB97M-V's).", "of_which_eV": {"zero-point": -0.07, "spin–orbit": 0.0}, "dissociation_energy_of_Mo(allyl)⁺_into_these_in_ωB97M-V_eV": 2.75}, {"dissociative ionisation": "e⁻ + Mo(allyl) → Mo + allyl⁺ + 2 e⁻", "eV": {"ωB97M-V": 9.78, "PBE0-D3(BJ)": 9.91, "r²SCAN-D4": 9.88, "B2GP-PLYP-D3(BJ)": 9.98, "CCSD(T)": 9.91}, "agreement": "They agree on its sign, and span 0.20 eV (2% of ωB97M-V's).", "of_which_eV": {"zero-point": 0.0, "spin–orbit": 0.0}, "dissociation_energy_of_Mo(allyl)⁺_into_these_in_ωB97M-V_eV": 3.85}, {"dissociative attachment": "e⁻ + Mo(allyl) → Mo⁻ + allyl", "eV": {"ωB97M-V": 1.15, "PBE0-D3(BJ)": 1.37, "r²SCAN-D4": 1.25, "B2GP-PLYP-D3(BJ)": 1.44, "CCSD(T)": 1.12}, "agreement": "They agree on its sign, and span 0.32 eV (28% of ωB97M-V's).", "of_which_eV": {"zero-point": -0.07, "spin–orbit": 0.0}, "dissociation_energy_of_Mo(allyl)⁻_into_these_in_ωB97M-V_eV": 1.72}, {"dissociative attachment": "e⁻ + Mo(allyl) → Mo + allyl⁻", "eV": {"ωB97M-V": 1.28, "PBE0-D3(BJ)": 1.32, "r²SCAN-D4": 1.24, "B2GP-PLYP-D3(BJ)": 1.54, "CCSD(T)": 1.35}, "agreement": "They agree on its sign, and span 0.30 eV (23% of ωB97M-V's).", "of_which_eV": {"zero-point": -0.14, "spin–orbit": 0.0}, "dissociation_energy_of_Mo(allyl)⁻_into_these_in_ωB97M-V_eV": 1.85}, {"ion pair": "e⁻ + Mo(allyl) → Mo⁺ + allyl⁻ + e⁻", "eV": {"ωB97M-V": 8.2, "PBE0-D3(BJ)": 8.51, "r²SCAN-D4": 8.72, "B2GP-PLYP-D3(BJ)": 8.52, "CCSD(T)": 8.43}, "agreement": "They agree on its sign, and span 0.52 eV (6% of ωB97M-V's).", "of_which_eV": {"zero-point": -0.14, "spin–orbit": 0.0}}]}], "notes": ["In ωB97M-V the lowest dissociative ionisation here is e⁻ + Mo(allyl) → Mo⁺ + allyl + 2 e⁻, at 8.68 eV. It's the lowest in the other methods too.", "In ωB97M-V the lowest dissociative attachment here is e⁻ + Mo(allyl) → Mo⁻ + allyl, at 1.15 eV. Another is lower in PBE0-D3(BJ) and r²SCAN-D4."]}, "structures": [{"species": "Mo(allyl)", "spin": "quartet", "⟨S²⟩_in_ωB97M-V": 3.79, "spins_relaxed": ["doublet", "quartet", "sextet"], "electronic_energies_of_other_low_spins_over_this_one_eV": {"sextet": {"ωB97M-V": 0.32, "PBE0-D3(BJ)": 0.3, "r²SCAN-D4": 0.25, "B2GP-PLYP-D3(BJ)": 0.43}}, "starts_relaxed": {"by the learned potential": 58, "by DFT": 3}, "in_ωB97X-D3(BJ)": {"parts": [{"part": "Mo", "count": 1, "Hirshfeld_charge_e": 0.42, "Hirshfeld_spin": 2.94}, {"part": "allyl", "count": 1, "distances_Å": {"Mo–C": [2.064, 2.139, 2.139]}, "Hirshfeld_charge_e": -0.42, "Hirshfeld_spin": 0.07}], "zero_point_energy_eV": 1.874, "atoms_Å": "Mo 0.000 0.000 0.000; C 1.639 -0.839 1.089; C 1.705 0.603 0.995; C 1.747 1.189 -0.328; H 1.482 -1.259 2.080; H 2.296 -1.449 0.468; H 1.583 1.227 1.877; H 2.415 0.768 -1.081; H 1.671 2.273 -0.387"}}, {"species": "Mo(allyl)⁺", "spin": "quintet", "⟨S²⟩_in_ωB97M-V": 6.04, "spins_relaxed": ["singlet", "triplet", "quintet"], "starts_relaxed": {"by the learned potential": 32, "by DFT": 5}, "in_ωB97X-D3(BJ)": {"parts": [{"part": "Mo", "count": 1, "Hirshfeld_charge_e": 0.82, "Hirshfeld_spin": 3.8}, {"part": "allyl", "count": 1, "distances_Å": {"Mo–C": [2.224, 2.225, 2.284]}, "Hirshfeld_charge_e": 0.18, "Hirshfeld_spin": 0.2}], "zero_point_energy_eV": 1.915, "atoms_Å": "Mo 0.000 0.000 0.000; C 1.660 -0.658 1.326; C 1.777 0.738 1.230; C 1.785 1.325 -0.046; H 1.467 -1.118 2.289; H 2.192 -1.282 0.604; H 1.536 1.352 2.095; H 2.325 0.824 -0.853; H 1.689 2.401 -0.146"}}, {"species": "Mo(allyl)⁻", "spin": "quintet", "⟨S²⟩_in_ωB97M-V": 6.06, "spins_relaxed": ["singlet", "triplet", "quintet", "septet"], "electronic_energies_of_other_low_spins_over_this_one_eV": {"triplet": {"ωB97M-V": 0.04, "PBE0-D3(BJ)": 0.16, "r²SCAN-D4": 0.15, "B2GP-PLYP-D3(BJ)": 0.06, "note": "This is a mixture of spins (⟨S²⟩ is 2.87 in ωB97M-V), so the pure triplet's gap may differ much."}, "septet": {"ωB97M-V": 0.2, "PBE0-D3(BJ)": 0.34, "r²SCAN-D4": 0.26, "B2GP-PLYP-D3(BJ)": 0.4}}, "starts_relaxed": {"by the learned potential": 46, "by DFT": 7}, "in_ωB97X-D3(BJ)": {"parts": [{"part": "Mo", "count": 1, "Hirshfeld_charge_e": -0.26, "Hirshfeld_spin": 3.9}, {"part": "allyl", "count": 1, "distances_Å": {"Mo–C": [2.092, 2.168, 2.168]}, "Hirshfeld_charge_e": -0.74, "Hirshfeld_spin": 0.1}], "zero_point_energy_eV": 1.832, "atoms_Å": "Mo 0.000 0.000 0.000; C 0.005 -2.091 0.572; C 1.289 -1.646 0.054; C 1.305 -1.134 -1.307; H -0.623 -2.742 -0.046; H -0.020 -2.374 1.625; H 2.178 -1.619 0.683; H 2.247 -0.706 -1.652; H 0.795 -1.699 -2.095"}}], "notes_on_the_results": {"doubts": ["CCSD(T) is unsure, since its triples move it by 0.65 eV for e⁻ + Mo(allyl) → Mo⁺ + allyl + 2 e⁻.", "The triplet of Mo(allyl)⁻ lies too close to its quintet to be sure of its spin."]}, "run_times": ["search over shapes, conformers and spins, with the learned potential OrbMol-v2 (9 atoms): 35 s on 4 vCPUs (AMD EPYC).", "ωB97X-D3(BJ) relaxations of a neutral species, with its vibrations, and its single points in four functionals and with spin–orbit coupling, and its ions at that structure, its Hartree–Fock orbitals and its dipole in small fields, in PySCF, 3 runs (1 to 9 atoms): 51 to 1,117 s each on 4 vCPUs (AMD EPYC).", "CCSD(T) in a quadruple-zeta basis, in PySCF, 6 runs (9 atoms): 487 to 880 s each on 8 vCPUs (AMD EPYC, Intel Xeon).", "search over the ions' shapes, conformers and spins, with the learned potential OrbMol-v2, 2 runs (8 to 9 atoms): 38 to 42 s each on 4 vCPUs (AMD EPYC).", "ωB97X-D3(BJ) relaxations of a cation, with its vibrations, and its single points in four functionals and with spin–orbit coupling, in PySCF, 3 runs (1 to 9 atoms): 43 to 671 s each on 4 vCPUs (AMD EPYC).", "ωB97X-D3(BJ) relaxations of an anion, with its vibrations, and its single points in four functionals and with spin–orbit coupling, in PySCF, 3 runs (1 to 9 atoms): 40 to 1,108 s each on 4 vCPUs (AMD EPYC, Intel Xeon).", "CCSD(T) in a quadruple-zeta basis, in PySCF, 6 runs (1 to 8 atoms): 22 to 119 s each on 4 vCPUs (AMD EPYC)."]}